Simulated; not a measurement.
{"formula": "Rh6IrGa", "space_group": "P4/mmm", "property": "band gap", "method": {"name": "HSE06, without phonons or spin–orbit coupling", "program": "dft", "known_error": "In our tests HSE06 closed several narrow gaps, of up to 0.3 eV, and an optical one of 0.75 eV. A zero can also be false where the real crystal has a lower symmetry."}, "values": {"band_gap_eV": 0.0, "band_gap_with_spin_orbit_eV": null}, "structure": {"cell": {"a": 3.804, "c": 7.63}, "sites": [["Rh", "1a", 0, 0, 0], ["Rh", "1b", 0, 0, 0.5], ["Rh", "4i", 0, 0.5, 0.2465], ["Ir", "1c", 0.5, 0.5, 0], ["Ga", "1d", 0.5, 0.5, 0.5]], "relaxed_in": "r²SCAN", "starting_structure": "a calculated one from the Alexandria database"}, "ground_state": {"method": "r²SCAN", "program": "dft", "energy_above_hull_meV_per_atom": 10, "band_gap_eV": 0.0, "band_gap_with_spin_orbit_eV": 0.0, "magnetic_order": "none"}, "notes_on_the_results": {"notes": ["HSE06 with spin–orbit coupling wasn't run, since so plain a metal would have no gap with it either."]}, "run_times": {"this_property": ["HSE06 single point with band energies (8 atoms, 128 k-points, bands at 7 k-points): 16 s on 16 vCPUs (AMD EPYC)."]}}